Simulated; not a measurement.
{"formula": "Y4RuAl", "space_group": "C2/c", "property": "electric field gradients and quadrupole couplings", "method": {"name": "r²SCAN", "program": "dft", "known_error": "In our tests on 74 crystals, 83 quadrupole couplings of various elements lay typically 10% from the measured ones, and within 25% four times in five, though small ones can be far off."}, "notes": ["The gradients are for atoms at rest. Vzz is the tensor's principal value of largest size. A coupling is the size of eQVzz/h, for the isotope's tabulated quadrupole moment Q (Stone, IAEA, INDC(NDS)-0833, 2021). A site's number counts its element's sites in the structure's order."], "caution": "Some of these results are doubtful; see the notes after them.", "values": {"sites": {"Y1": {"Vzz_1e21_V_per_m2": -4.26, "asymmetry": 0.58}, "Y2": {"Vzz_1e21_V_per_m2": -3.96, "asymmetry": 0.54}, "Ru": {"Vzz_1e21_V_per_m2": 11.2, "asymmetry": 0.98, "isotope": "101Ru", "quadrupole_coupling_size_MHz": 125, "highest_NQR_line_MHz": 33.1}, "Al": {"Vzz_1e21_V_per_m2": 1.93, "asymmetry": 0.51, "Vzz_axis": "at 79° to its shortest bond (to Y)", "isotope": "27Al", "quadrupole_coupling_size_MHz": 6.85, "highest_NQR_line_MHz": 1.96}}}, "structure": {"cell": {"a": 8.573, "b": 12.676, "c": 6.21, "beta": 107.12}, "sites": [["Y", "8f", 0.1067, 0.1686, 0.0429], ["Y", "8f", 0.2095, 0.4214, 0.4048], ["Ru", "4e", 0, 0.0015, 0.25], ["Al", "4e", 0, 0.6249, 0.25]], "relaxed_in": "r²SCAN", "starting_structure": "a guess, made by putting other elements into a known structure and scaling its cell"}, "ground_state": {"method": "r²SCAN", "program": "dft", "energy_above_hull_meV_per_atom": 53, "magnetic_order": "none"}, "notes_on_the_results": {"notes": ["By Löwdin's projections, Al's p orbital along the axis of Vzz holds 0.84 electrons, and the two across it 0.91 each on average. These counts move charge from anions to cations, so they compare only between sites with like neighbours, and to about 0.03 electron. In our tests an imbalance of under 0.2 electron followed the gradient poorly.", "At Y1, Y2 and Ru, a coarser mesh of k-points may change the gradient by up to a quarter, or by 0.04 × 10²¹ V/m² where it is small.", "Where the asymmetry is near 1, Vzz's sign and axis say little."]}, "run_times": {"this_property": ["r²SCAN single point with electric field gradients, 2 runs (12 atoms): 10 s (288 k-points) and 21 s (640 k-points) on 16 vCPUs (AMD EPYC).", "r²SCAN single point (12 atoms, 288 k-points): 15 s on 16 vCPUs (AMD EPYC).", "Together these used 12 vCPU-minutes."]}}